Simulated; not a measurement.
{"formula": "Fe7B3", "space_group": "P6_3mc", "property": "orbital make-up of the electronic states", "method": {"name": "r²SCAN, with Löwdin's projections of the states", "program": "our DFT code", "known_error": "In our tests on 61 crystals, our DFT code and VASP agreed within 0.05 eV on a centre and 1 point on a share nine times in ten, but another choice of orbitals often changes a share by 10 to 60% of itself, and typically moves a centre by 0.1 eV, or by 0.3 for an early metal's d and 0.7 for a metal's p."}, "notes": ["Our DFT code projects the states on free atoms' orbitals, made orthogonal by Löwdin's method, and our own script averages over energy, so counts and shares are approximate.", "A shell's centre is the mean energy of the middle 80% of its filled states, over all its element's atoms, and its marks are the means around their 10% and 90% points. Its count includes its share of the bonds, so a formally empty shell has one too.", "Energies are from the Fermi level, and states are counted down to −12 eV, or −17 for B 2p. A shell may have gaps between its marks, so its centre is a mean and needn't be a level. Weight in a distant band can pull a mark far out, and the centre too.", "Densities of states are of both spins, and are converged to about 5%, except beside narrow peaks and in dips. Those at the Fermi level are averaged over about 0.1 eV, so beside a steep edge they take in its tail.", "The rest of the states lies in shells that aren't named, such as most elements' outer s, or in no orbital, as between the atoms. Most metals' empty p shells aren't projected on, so their neighbours' counts and shares take in part of that weight.", "The remaining notes are on the crystal's structure and ground state.", "r²SCAN puts the magnetic metals Cr, Fe and Co too low in energy beside many of their compounds, so one that has been made can seem unstable, most of all where that element is among its competing phases.", "r²SCAN can give a metal moments that are too large, or that the real one lacks, and can choose the wrong order."], "values": {"filled_shells": {"Fe 3d": {"electrons_per_atom": 6.7, "centre_eV": -2.88, "lower_mark_eV": -5.3, "upper_mark_eV": -1.0}, "B 2p": {"electrons_per_atom": 2.8, "centre_eV": -4.48, "lower_mark_eV": -7.0, "upper_mark_eV": -1.8}}, "states_at_the_fermi_level_per_eV_per_atom": 0.36, "mean_states_per_eV_per_atom_in_ranges_from_the_fermi_level": {"−1.5 to 0 eV": 0.68, "−0.3 to 0 eV": 0.4, "0 to 0.3 eV": 0.39, "0 to 1.5 eV": 0.62}, "shares_at_the_fermi_level_percent": {"Fe 3d": 76, "B 2p": 13, "the rest": 12}, "states_at_the_fermi_level_per_eV_per_atom_of_its_element": {"Fe 3d": 0.39, "B 2p": 0.15}}, "structure": {"cell": {"a": 7.194, "c": 4.269}, "sites": [["Fe", "2b", "1/3", "2/3", 0], ["Fe", "6c", 0.1269, 0.8731, 0.232], ["Fe", "6c", 0.4574, 0.5426, 0.4878], ["B", "6c", 0.1873, 0.8127, 0.7801]], "relaxed_in": "r²SCAN", "starting_structure": "a guess, made by putting other elements into another crystal's structure, and relaxing or resizing it with learned potentials"}, "ground_state": {"method": "r²SCAN", "program": "our DFT code", "energy_above_hull_meV_per_atom": 67, "magnetic_order": "ferromagnetic"}, "notes_on_the_results": {"notes": ["Within 1.5 eV of the Fermi level the density of states, per eV and atom and averaged over about 0.1 eV, is highest (1.40) at the lower end of that range. Within 1.5 eV of the Fermi level it is lowest (0.34) at +0.05 eV."]}, "run_times": {"this_property": ["Our DFT code, r²SCAN single point with density of states (20 atoms, 288 k-points, 1,815-point k-mesh for the density of states, spin-polarised): 2.2 min on 16 vCPUs (AMD EPYC)."]}}